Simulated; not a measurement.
{"formula": "YAu2Ge", "space_group": "Cmcm", "property": "electric field gradients and quadrupole couplings", "method": {"name": "r²SCAN", "program": "dft", "known_error": "These runs use's own PAW data, which differ from the ground state's."}, "notes": ["The gradients are for atoms at rest. Vzz is the tensor's principal value of largest size. A coupling is the size of eQVzz/h, for the isotope's tabulated quadrupole moment Q (Stone, IAEA, INDC(NDS)-0833, 2021).", "Spin–orbit coupling is left out, which can move the gradients at and beside Au. In our tests it moved some heavy elements' by next to nothing, and Bi's in Bi₂Se₃ by over half."], "caution": "Some of these results are doubtful; see the notes after them.", "values": {"sites": {"Y": {"Vzz_1e21_V_per_m2": -2.18, "asymmetry": 0.02}, "Au": {"Vzz_1e21_V_per_m2": 10.5, "asymmetry": 0.92, "Vzz_axis": "along a", "isotope": "197Au", "quadrupole_coupling_size_MHz": 139, "highest_NQR_line_MHz": 78.8}, "Ge": {"Vzz_1e21_V_per_m2": 7.35, "asymmetry": 0.72, "isotope": "73Ge", "quadrupole_coupling_size_MHz": 34.8, "highest_NQR_line_MHz": 5.56}}}, "structure": {"cell": {"a": 4.183, "b": 10.563, "c": 7.184}, "sites": [["Y", "4c", 0, 0.0672, 0.25], ["Au", "8f", 0, 0.3715, 0.051], ["Ge", "4c", 0, 0.7795, 0.25]], "relaxed_in": "r²SCAN", "starting_structure": "a calculated one from the Alexandria database"}, "ground_state": {"method": "r²SCAN", "program": "dft", "energy_above_hull_meV_per_atom": 31, "magnetic_order": "none"}, "notes_on_the_results": {"notes": ["By Löwdin's projections in the DFT code, Au's d orbitals hold 9.61 electrons, and dxy + dx²−y² − (dxz + dyz)/2 − dz² is +0.02, with z along the axis of Vzz. These counts move charge from anions to cations, so they compare only between sites with like neighbours, and to about 0.03 electron. A positive imbalance makes Vzz more positive, but uneven p orbitals, which aren't counted, often outweigh it.", "The gradient at Au is less sure than the known error says. Those of linear gold(I) were 11 to 38% too small, and those of square-planar gold(III) up to 1.9 mm/s off, most of all where the measured one is near zero.", "At Y and Ge, a coarser mesh of k-points may change the gradient by up to a quarter, or by 0.04 × 10²¹ V/m² where it is small.", "Where the asymmetry is near 1, Vzz's sign and axis say little.", "The remaining notes are on the crystal's structure and ground state.", "The crystal lies 31 meV per atom above another structure of this formula, one built by analogy with a form of CaAu₂Ge, in space group Pnma."]}, "run_times": {"this_property": ["r²SCAN single point with electric field gradients (8 atoms, 2,520 k-points): 2.2 min on 4 vCPUs (Intel Xeon).", "r²SCAN single point with electric field gradients on a coarser k-mesh as a check (8 atoms, 1,344 k-points): 90 s on 4 vCPUs (Intel Xeon).", "r²SCAN single point (8 atoms, 576 k-points): 25 s on 4 vCPUs (AMD EPYC).", "Together these used 17 vCPU-minutes."]}}